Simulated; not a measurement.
{"formula": "NaV2O5", "space_group": "Pmmn", "property": "the electronic and static permittivities, Born charges and optical vibrations at Γ", "method": {"name": "the dielectric response, starting from the crystal as relaxed in r²SCAN", "program": "our DFT code", "run_in": "r²SCAN, with PBEsol+U's ε∞", "by_quantity": ["birefringence: PBEsol+U, on the structure from r²SCAN, of the electrons alone, at long wavelengths; in size", "electronic permittivity: PBEsol+U, on the structure from r²SCAN", "refractive index: PBEsol+U, on the structure from r²SCAN, of the electrons alone, at long wavelengths"], "in_general": "Perturbation theory gives the electronic permittivity and, except in most magnets, the Born charges. Where it can't take the ground state's functional, another stands in. Harmonic vibrations give the ions' part. Against measurements, r²SCAN's electronic permittivity was typically 5% off (HSE06's 2%), at worst 31% high or 66% low, and the top frequency 3%. Across 120 crystals, r²SCAN's static permittivity was typically 4% off below 20, and 21% above. Our DFT code gives the electrons' response and force constants. A repeat uses VASP. Our own scripts take slopes where runs give only forces or Berry phases, impose symmetry and sum rules, find the modes, and apply Gonze and Lee's formulas."}, "caution": "Some of these results are doubtful; see the notes after them.", "values": {"electronic_permittivity": "8.36 (in PBEsol+U, on the structure from r²SCAN)", "static_permittivity": 13.2, "refractive_index": "2.891 (in PBEsol+U, on the structure from r²SCAN)", "birefringence": "2.17 (in PBEsol+U, on the structure from r²SCAN)", "lowest_optical_vibration_at_Γ_in_cm⁻¹": "92 (in r²SCAN)", "highest_vibration_at_Γ_without_the_longitudinal_shift_in_cm⁻¹": "1010 (in r²SCAN)", "highest_vibration_at_Γ_with_the_longitudinal_shift_in_cm⁻¹": 1060}, "structure": {"origin_choice": 2, "cell": {"a": 3.587, "b": 11.25, "c": 4.81}, "sites": [["Na", "2a", 0.25, 0.25, 0.1391], ["V", "4e", 0.25, 0.5988, 0.3915], ["O", "2b", 0.25, 0.75, 0.5189], ["O", "4e", 0.25, 0.0724, 0.487], ["O", "4e", 0.25, 0.616, 0.0596]], "relaxed_in": "r²SCAN", "starting_structure": "a measured one from the Crystallography Open Database"}, "notes_on_the_results": {"notes": ["Our DFT code calculated the vibrations at Γ and the Born charges in r²SCAN, from the forces and the Berry phases with atoms moved, for the relaxed crystal, in its magnetic order and averaged over that order's domains. Perturbation theory here doesn't take that functional with spin, so the electronic permittivity is PBEsol+U's, on the same structure. HSE06 gave no electronic permittivity. The response to a field didn't converge with the k-points of our usual mesh, and no finer one was run. So PBEsol stood in, with a U of 2.4 eV on V. In our tests PBEsol+U's value was 8 to 34% above HSE06's in seven magnets, so it doesn't compare well with another crystal's in HSE06.", "Electronic permittivity ε∞, with the ions held: 4.97 along a, 16.52 along b and 3.59 along c, with a mean of 8.36. Well below the gap and above the vibrations, the mean gives a refractive index of 2.891, and the birefringence is 2.170.", "Born charges in e, as means over directions: Na +1.03 (principal values +0.62, +1.08 and +1.38), V +3.20 (principal values +1.65, +3.58 and +4.36), O1 +0.32 (principal values −1.05, −0.88 and +2.89), O2 −2.72 (principal values −3.95, −3.78 and −0.44), O3 −1.15 (principal values −2.45, −0.68 and −0.32).", "Static permittivity, with the ions free and the cell held: 9.99 along a, 23.4 along b and 6.27 along c, with a mean of 13.2. Of the 4.86 that the ions add to the mean, 1.29 comes from the vibration at 575 cm⁻¹ (kinetic energy 75% O and 25% V), 0.83 from that at 528 cm⁻¹ (100% O) and 0.82 from that at 513 cm⁻¹ (70% O and 30% V). The lowest vibration that adds 0.1 or more is at 136 cm⁻¹ (87% Na), and adds 0.10. The polar vibrations' mean frequency, weighted by what each adds and taken over inverse squares, is 317 cm⁻¹.", "Optical vibrations at Γ, without the longitudinal shift, run from 92 to 1010 cm⁻¹, and number 45. The lowest one's kinetic energy is 39% V, 39% O and 22% Na, and the highest one's 74% O and 26% V. With the field that a long polar wave brings, the highest frequency in any direction is 1060 cm⁻¹.", "For comparison, the crystal was relaxed again and calculated wholly in PBEsol, with a U of 2.4 eV on V. Its volume there is 1.3% larger. That gives a mean electronic permittivity of 8.28 and no firm static one, with the lowest vibration at 325i cm⁻¹."], "on_the_method": {"caveats": ["Our DFT code calculated the vibrations at Γ and the Born charges in r²SCAN, from the forces and the Berry phases with atoms moved, for the relaxed crystal, in its magnetic order and averaged over that order's domains. Perturbation theory here doesn't take that functional with spin, so the electronic permittivity is PBEsol+U's, on the same structure. HSE06 gave no electronic permittivity. The response to a field didn't converge with the k-points of our usual mesh, and no finer one was run. So PBEsol stood in, with a U of 2.4 eV on V. In our tests PBEsol+U's value was 8 to 34% above HSE06's in seven magnets, so it doesn't compare well with another crystal's in HSE06."]}}, "run_times": {"this_calculation": ["Our DFT code, r²SCAN finite-difference Γ-point phonons with their ground state (32 atoms, 60 k-points, spin-polarised): 53 min on 16 vCPUs (AMD EPYC).", "Our DFT code, r²SCAN single point with Berry-phase polarisation, 53 runs (32 atoms, 168 k-points, spin-polarised): 4.5 to 19 min each on 16 vCPUs, summing to 6.8 h.", "Our DFT code, HSE06 single point (32 atoms, 18 k-points, spin-polarised): 15 min on 16 vCPUs (Intel Xeon).", "Our DFT code, HSE06 DFPT permittivity and Born charges with their ground state (32 atoms, 18 k-points, spin-polarised): 78 min on 32 vCPUs (Intel Xeon).", "Our DFT code, PBEsol+U single point (32 atoms, 24 k-points, spin-polarised): 37 s on 4 vCPUs (AMD EPYC).", "Our DFT code, PBEsol+U single point, 3 runs (32 atoms, spin-polarised): from 27 s (108 k-points) to 50 s (96 k-points) on 16 vCPUs, summing to 1.8 min.", "Our DFT code, PBEsol+U single point with band energies, 4 runs (32 atoms, spin-polarised): from 40 s (108 k-points, bands at 63 k-points) to 88 s (96 k-points, bands at 125 k-points) on 16 vCPUs, summing to 4.1 min.", "Our DFT code, PBEsol+U DFPT permittivity and Born charges with their ground state (32 atoms, 60 k-points, 144-point k-mesh for the field's response in a reduced basis, spin-polarised): 14 min on 16 vCPUs (Intel Xeon).", "Our DFT code, PBEsol+U relaxation (32 atoms, 48 k-points, spin-polarised, 5 steps): 2.2 min on 16 vCPUs (Intel Xeon).", "Our DFT code, PBEsol+U DFPT Γ-point phonons, permittivity and Born charges with their ground state (32 atoms, 60 k-points, 576-point k-mesh for the field's response in a reduced basis, spin-polarised): 22 min on 32 vCPUs (AMD EPYC).", "Together these used 186 vCPU-hours."]}}